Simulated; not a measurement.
{"formula": "MnFe", "space_group": "Imma", "property": "orbital make-up of the electronic states", "method": {"name": "r²SCAN, with Löwdin's projections of the states", "program": "our DFT code", "known_error": "In our tests on 61 crystals, our DFT code and VASP agreed within 0.05 eV on a centre and 1 point on a share nine times in ten, but another choice of orbitals often changes a share by 10 to 60% of itself, and typically moves a centre by 0.1 eV, or by 0.3 for an early metal's d and 0.7 for a metal's p."}, "notes": ["Our DFT code projects the states on free atoms' orbitals, made orthogonal by Löwdin's method, and our own script averages over energy, so counts and shares are approximate.", "A shell's centre is the mean energy of the middle 80% of its filled states, over all its element's atoms, and its marks are the means around their 10% and 90% points. Its count includes its share of the bonds, so a formally empty shell has one too.", "Energies are from the Fermi level, and states are counted down to −12 eV. A shell may have gaps between its marks, so its centre is a mean and needn't be a level. Weight in a distant band can pull a mark far out, and the centre too.", "Densities of states are of both spins, and are converged to about 5%, except beside narrow peaks and in dips. Those at the Fermi level are averaged over about 0.1 eV, so beside a steep edge they take in its tail.", "The rest of the states lies in shells that aren't named, such as most elements' outer s, or in no orbital, as between the atoms. Most metals' empty p shells aren't projected on, so their neighbours' counts and shares take in part of that weight.", "The remaining notes are on the crystal's structure and ground state.", "r²SCAN puts the magnetic metals Cr, Fe and Co too low in energy beside many of their compounds, so one that has been made can seem unstable, most of all where that element is among its competing phases.", "A non-collinear magnetic order, of which none was calculated, may be lower.", "r²SCAN can give a metal moments that are too large, or that the real one lacks, and can choose the wrong order.", "r²SCAN's large moments on Mn made several metals' volumes over 5% too large in our tests."], "caution": "The crystal's structure or ground state is in some doubt; see the notes after the results.", "structure": {"cell": {"a": 4.107, "b": 4.163, "c": 6.004}, "sites": [["Mn", "4e", 0, 0.25, 0.1141], ["Fe", "4e", 0, 0.25, 0.6293]], "relaxed_in": "r²SCAN", "starting_structure": "a calculated one from the Alexandria database"}, "values": {"filled_shells": {"Mn 3d": {"electrons_per_atom": 5.7, "centre_eV": -2.87, "lower_mark_eV": -4.6, "upper_mark_eV": -1.0}, "Fe 3d": {"electrons_per_atom": 6.7, "centre_eV": -2.95, "lower_mark_eV": -4.7, "upper_mark_eV": -0.9}}, "states_at_the_fermi_level_per_eV_per_atom": 0.51, "mean_states_per_eV_per_atom_in_ranges_from_the_fermi_level": {"−1.5 to 0 eV": 1.06, "−0.3 to 0 eV": 0.48, "0 to 0.3 eV": 0.54, "0 to 1.5 eV": 1.11}, "shares_at_the_fermi_level_percent": {"Fe 3d": 48, "Mn 3d": 27, "the rest": 25}, "states_at_the_fermi_level_per_eV_per_atom_of_its_element": {"Mn 3d": 0.27, "Fe 3d": 0.48}}, "ground_state": {"method": "r²SCAN", "program": "our DFT code", "energy_above_hull_meV_per_atom": 108, "magnetic_order": "antiferromagnetic"}, "notes_on_the_results": {"notes": ["Within 1.5 eV of the Fermi level the density of states, per eV and atom and averaged over about 0.1 eV, is highest (2.11) at −1.10 eV. It stays above half of that from −1.63 to −0.93 eV, which reaches beyond those 1.5 eV. Within 1.5 eV of the Fermi level it is lowest (0.46) at −0.20 eV.", "The remaining notes are on the crystal's structure and ground state.", "The crystal's relaxation moved far from the starting structure.", "The crystal's relaxation began in space group Pnma with 8 atoms in the primitive cell, and ended within 0.03 Å of the higher symmetry of space group Imma."]}, "run_times": {"this_property": ["Our DFT code, r²SCAN single point with density of states (8 atoms, 486 k-points, 2,816-point k-mesh for the density of states, spin-polarised): 50 s on 16 vCPUs (AMD EPYC)."]}}